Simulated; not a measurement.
{"material": "amorphous B₅₃Mg₂₇Zr₂₀ oxide", "family": "silicate glasses and oxynitrides", "design": {"base": "B", "second": "Zr", "second_percent": 20, "third": "Mg", "third_percent": 27, "fourth": null, "fourth_percent": 0, "nitrogen": 0}, "nominal_atomic_percent": {"B": 21.5, "Mg": 10.95, "O": 59.43, "Zr": 8.11}, "method": "One cell of this glass, which learned potentials quenched from the melt and DFT then relaxed. One cell's values scatter about the glass's. Springs kept the hot anions from pairing. So fast a quench leaves more disorder than a real glass has, and the composition may really crystallise or unmix. VASP then calculated the cells in r²SCAN+rVV10 at one k-point, without spin. A cell counts as relaxed if no force is over 0.15 eV/Å. A learned potential proposes how the ions follow a strain or a field, and directions in which it slides are pinned. That can leave one cell's modulus a fifth too high. The moduli are Voigt's averages, an upper bound. Neighbours are counted within 1.32 times the cation's usual distance to its three nearest anions, and their means are over the cations. The mean bond length averages each kind of bond's median. The formation energy is from the elements' crystals and molecules, whose runs had their own cutoff and k-meshes, with no correction. The electrons' responses are plain r²SCAN's. The spectrum is of independent electrons on a finer mesh, with the empty bands raised by HSE06's shift. Tauc's line is fitted where α is 30,000 to 200,000 per cm, and no gap is given where it ends well below the cells' lowest transitions. The index is at 633 nm, from ε∞ in a finite field, with that spectrum's dispersion.", "check_against_measurements": {"summary": "Against measurements on dense films and bulk glasses of oxides and oxynitrides, this method's mean error, and its root-mean-square error in a change, were: density 1% low and 5% (45 cases); Young's modulus 18% low and 21% (29 cases); index 1% high and 3% (34 cases); dielectric constant κ 3% low and 37% (76 cases); Tauc gap 13% low and 23% (31 cases, and 1 with no value). Over amorphous materials of all sorts, they were 1% high and 2% for 50 bond lengths, and 1% high and 13% for 53 coordination numbers. No formation energy or thermal conductivity was compared.", "properties": {"density": {"bar": "met", "least_change_taken_as_resolved": "12%"}, "Young's modulus": {"bar": "missed, with an error in a change of 21% (23% among films), against a bar of 11% and 64% for predicting no change", "least_change_taken_as_resolved": "26%"}, "refractive index": {"bar": "missed, with an error in a change of 4.1% among films, against a bar of 3.5% and 19% for predicting no change", "least_change_taken_as_resolved": "7%"}, "dielectric constant κ": {"bar": "missed, with an error in a change of 37% (45% among films), against a bar of 15% and 90% for predicting no change", "least_change_taken_as_resolved": "57%"}, "Tauc gap": {"bar": "missed, with an error in a change of 23%, against a bar of 9% and 39% for predicting no change", "least_change_taken_as_resolved": "26%"}, "mean bond length": {"bar": "missed, with an error in a change of 2.7% among films, against a bar of 2% and 22% for predicting no change", "least_change_taken_as_resolved": "4%"}, "mean coordination number": {"bar": "missed, with an error in a change of 13% (15% among films), against a bar of 10% and 69% for predicting no change", "least_change_taken_as_resolved": "17%"}}}, "atoms_in_the_cell": {"B": 22, "Mg": 11, "O": 62, "Zr": 9}, "density_g_per_cm3": 3.137, "mean_coordination": 4.238, "mean_bond_length_angstrom": 1.823, "formation_energy_ev_per_atom": -2.91, "failures": ["It gave no elastic constants. They came out unstable, which this method's noise can cause."], "structure_from_the_learned_potential": {"cubic_cell_side_angstrom": 10.707, "positions_angstrom": {"B": [[1.126, 3.404, 9.615], [4.398, 5.214, 6.599], [2.205, 7.627, 3.429], [1.856, 7.009, 5.616], [3.893, 8.002, 4.908], [7.749, 9.007, 2.739], [2.064, 3.93, 3.154], [6.157, 2.406, 2.774], [6.696, 5.946, 6.007], [4.821, 5.869, 0.549], [3.333, 0.273, 6.989], [5.936, 1.96, 9.151], [7.319, 0.29, 5.166], [9.532, 9.351, 1.058], [7.559, 9.868, 7.229], [5.443, 9.723, 6.057], [9.832, 3.933, 4.668], [8.068, 7.701, 10.517], [6.4, 2.733, 6.819], [8.213, 5.349, 0.009], [1.093, 6.846, 7.957], [9.466, 10.288, 8.558]], "Mg": [[3.254, 3.493, 0.895], [7.3, 3.972, 4.156], [4.734, 5.492, 3.5], [0.862, 0.773, 8.223], [9.448, 5.391, 7.45], [4.933, 10.391, 3.462], [4.088, 3.054, 4.954], [3.458, 9.146, 8.921], [3.438, 2.827, 7.822], [3.302, 5.654, 9.377], [8.413, 6.569, 4.428]], "O": [[2.534, 10.637, 8.021], [8.058, 0.405, 4.091], [5.652, 5.795, 6.885], [8.61, 9.903, 1.899], [2.293, 9.376, 10.593], [7.008, 8.418, 0.088], [9.082, 5.432, 1.06], [7.992, 6.468, 9.93], [2.931, 1.502, 0.911], [4.086, 9.9, 1.746], [6.402, 9.172, 2.588], [0.281, 1.042, 6.311], [0.862, 3.948, 2.503], [1.044, 6.57, 6.607], [6.789, 2.303, 8.115], [1.721, 8.537, 2.634], [7.416, 2.91, 5.899], [1.554, 2.592, 8.64], [9.269, 1.648, 0.753], [0.448, 0.715, 2.945], [2.843, 0.199, 3.767], [8.324, 9.568, 8.311], [3.07, 1.4, 6.22], [3.985, 5.033, 5.317], [10.683, 6.554, 8.664], [4.404, 10.122, 6.932], [5.538, 1.306, 2.253], [2.16, 7.419, 8.64], [7.644, 4.184, 10.378], [1.983, 4.319, 10.256], [4.365, 6.942, 10.437], [4.955, 8.801, 5.01], [3.621, 7.484, 3.63], [2.194, 3.129, 4.28], [4.574, 4.635, 0.096], [1.103, 6.706, 0.679], [0.076, 9.791, 0.898], [4.935, 9.764, 10.078], [9.123, 4.819, 3.955], [7.992, 6.211, 6.381], [5.38, 6.308, 1.726], [5.116, 2.871, 6.579], [6.503, 9.145, 6.843], [8.411, 8.129, 3.443], [10.58, 3.469, 10.188], [10.215, 4.116, 5.968], [3.138, 4.526, 2.592], [7.502, 2.641, 2.685], [9.307, 8.236, 0.22], [6.616, 1.538, 10.267], [6.522, 5.779, 4.616], [9.465, 0.984, 8.511], [5.952, 0.144, 5.177], [1.432, 6.886, 4.322], [9.869, 2.552, 4.339], [4.584, 1.956, 9.218], [10.65, 9.707, 8.788], [3.603, 4.829, 7.667], [5.461, 3.322, 3.546], [7.972, 0.249, 6.422], [3.002, 7.734, 5.918], [9.156, 3.514, 8.1]], "Zr": [[2.0, 10.391, 1.817], [1.416, 1.303, 4.652], [0.747, 8.243, 10.194], [9.166, 1.308, 2.647], [9.343, 2.242, 6.609], [0.282, 4.98, 0.907], [5.254, 8.388, 0.968], [8.55, 2.52, 9.844], [4.739, 0.745, 0.385]]}}, "structure_relaxed_by_dft": {"cubic_cell_side_angstrom": 10.706, "positions_angstrom": {"B": [[1.116, 3.412, 9.628], [4.382, 5.221, 6.598], [2.197, 7.619, 3.409], [1.847, 7.006, 5.604], [3.89, 8.007, 4.889], [7.745, 9.029, 2.75], [2.057, 3.929, 3.155], [6.16, 2.416, 2.764], [6.687, 5.953, 6.013], [4.836, 5.857, 0.546], [3.341, 0.275, 7.006], [5.937, 1.961, 9.147], [7.316, 0.297, 5.159], [9.537, 9.357, 1.055], [7.569, 9.845, 7.212], [5.44, 9.721, 6.047], [9.837, 3.937, 4.684], [8.067, 7.698, 10.511], [6.4, 2.74, 6.809], [8.198, 5.347, 0.007], [1.092, 6.833, 7.959], [9.476, 10.265, 8.552]], "Mg": [[3.264, 3.491, 0.887], [7.301, 3.975, 4.156], [4.734, 5.487, 3.494], [0.871, 0.766, 8.246], [9.445, 5.384, 7.45], [4.926, 10.405, 3.461], [4.091, 3.056, 4.95], [3.464, 9.131, 8.925], [3.431, 2.835, 7.829], [3.304, 5.656, 9.384], [8.412, 6.577, 4.435]], "O": [[2.545, 10.634, 8.044], [8.055, 0.407, 4.081], [5.633, 5.813, 6.888], [8.619, 9.91, 1.9], [2.303, 9.368, 10.595], [7.004, 8.402, 0.112], [9.068, 5.45, 1.064], [7.994, 6.464, 9.916], [2.931, 1.507, 0.901], [4.084, 9.906, 1.745], [6.399, 9.205, 2.583], [0.296, 1.038, 6.332], [0.833, 3.957, 2.536], [1.032, 6.587, 6.601], [6.79, 2.293, 8.103], [1.711, 8.547, 2.631], [7.42, 2.902, 5.888], [1.549, 2.592, 8.66], [9.285, 1.633, 0.751], [0.464, 0.736, 2.949], [2.859, 0.191, 3.775], [8.338, 9.537, 8.29], [3.073, 1.41, 6.24], [3.971, 5.034, 5.311], [10.686, 6.521, 8.673], [4.413, 10.124, 6.933], [5.536, 1.317, 2.241], [2.163, 7.406, 8.646], [7.634, 4.172, 10.392], [1.975, 4.328, 10.277], [4.365, 6.938, 10.439], [4.949, 8.812, 4.993], [3.622, 7.486, 3.606], [2.214, 3.106, 4.264], [4.585, 4.624, 0.087], [1.107, 6.71, 0.704], [0.082, 9.802, 0.889], [4.939, 9.751, 10.083], [9.116, 4.822, 3.974], [7.988, 6.204, 6.39], [5.394, 6.296, 1.729], [5.114, 2.904, 6.579], [6.509, 9.132, 6.815], [8.399, 8.156, 3.473], [10.562, 3.49, 10.194], [10.234, 4.118, 5.984], [3.127, 4.532, 2.58], [7.512, 2.648, 2.682], [9.31, 8.243, 0.207], [6.622, 1.533, 10.263], [6.52, 5.779, 4.615], [9.463, 0.965, 8.521], [5.947, 0.162, 5.173], [1.432, 6.867, 4.305], [9.867, 2.549, 4.361], [4.583, 1.962, 9.213], [10.667, 9.69, 8.777], [3.589, 4.831, 7.67], [5.463, 3.334, 3.542], [7.981, 0.236, 6.413], [2.993, 7.745, 5.897], [9.156, 3.509, 8.098]], "Zr": [[1.999, 10.4, 1.813], [1.43, 1.288, 4.665], [0.752, 8.234, 10.2], [9.176, 1.312, 2.65], [9.352, 2.234, 6.606], [0.267, 4.989, 0.936], [5.247, 8.378, 0.988], [8.558, 2.519, 9.843], [4.743, 0.738, 0.378]]}}, "run_times": ["melt and quench on the learned potential PET-MAD-S 1.6 (with VASP's single points, to correct its pressure), 6 runs (96 to 104 atoms): 5,389 to 5,740 s each on 4 vCPUs (AMD EPYC).", "r²SCAN+rVV10 relaxation in VASP, 6 runs (96 to 104 atoms): 192 to 719 s each on 16 vCPUs (AMD EPYC, Intel Xeon).", "r²SCAN response to a field in VASP, 4 runs (96 to 101 atoms): 526 to 4,315 s each on 16 vCPUs (AMD EPYC, Intel Xeon).", "r²SCAN+rVV10 force constants in VASP, 4 runs (96 to 101 atoms): 432 to 526 s each on 16 vCPUs (AMD EPYC, Intel Xeon).", "r²SCAN+rVV10 elastic constants in VASP, 4 runs (96 to 101 atoms): 574 to 4,139 s each on 16 vCPUs (AMD EPYC, Intel Xeon).", "HSE06 levels in VASP, 4 runs (96 to 101 atoms): 116 to 150 s each on 16 vCPUs (AMD EPYC, Intel Xeon).", "r²SCAN optical spectrum in VASP, 4 runs (96 to 101 atoms): 389 to 494 s each on 16 vCPUs (AMD EPYC, Intel Xeon).", "r²SCAN+rVV10 elastic constants in VASP, with no result, 2 runs: 940 to 1,005 s each on 16 vCPUs (AMD EPYC)."]}